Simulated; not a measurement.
{"formula": "K2Na3LiI6", "space_group": "C2/m", "property": "relaxed structure and formation energy", "method": {"name": "r²SCAN+rVV10", "program": "our DFT code"}, "notes": ["A learned potential took the relaxation's first steps, and DFT finished it. No distortion of lower symmetry was looked for, except any that an order of spins or orbitals brings, so the crystal may be unstable against one.", "The values with spin–orbit coupling rest on a further run, with no atom moved. All the others leave it out. In our tests on six compounds, our DFT code and VASP differed by 0.01 eV per atom on average in the coupling's effect on the formation energy.", "The hull is built from a list of measured and predicted phases of these elements, in the same method. Most of those were relaxed by a learned potential and then loosely by DFT, which in a few left the potential's cell as it was.", "A label such as Na1 counts that element's sites, in the structure's order.", "The formation energy is relative to bcc K, bcc Na, bcc Li and solid I₂.", "Our list of phases has no other structure of this formula, so none was compared.", "The gap of a halide in r²SCAN+rVV10 is typically 25 to 35% too narrow, by our tests.", "With spin–orbit coupling a gap in r²SCAN+rVV10 is usually too narrow, so it needn't be nearer the real one than the gap without."], "structure": {"cell": {"a": 20.194, "b": 4.604, "c": 9.347, "beta": 103.29}, "sites": [["K", "4i", 0.334, 0, 0.167], ["Na", "2a", 0, 0, 0], ["Na", "4i", 0.3323, 0, 0.6604], ["Li", "2c", 0, 0, 0.5], ["I", "4i", 0.16, 0, 0.0998], ["I", "4i", 0.163, 0, 0.5665], ["I", "4i", 0.4949, 0, 0.7319]], "relaxed_in": "r²SCAN+rVV10", "before_relaxation": {"source": "a calculated one from the Alexandria database", "space_group": "C2/m", "cell": {"a": 20.591, "b": 4.679, "c": 9.546, "beta": 103.17}, "sites": [["K", "4i", 0.3341, 0, 0.169], ["Na", "2a", 0, 0, 0], ["Na", "4i", 0.3342, 0, 0.6608], ["Li", "2c", 0, 0, 0.5], ["I", "4i", 0.1591, 0, 0.0988], ["I", "4i", 0.1624, 0, 0.5647], ["I", "4i", 0.4955, 0, 0.7289]]}}, "values": {"formation_energy_eV_per_atom": -1.5, "energy_above_hull_meV_per_atom": 29, "cohesive_energy_eV_per_atom": 2.8, "band_gap_eV": 4.41, "gap_is_direct": true, "least_direct_gap_eV": 4.41, "density_g_per_cm3": 3.6, "volume_Å3_per_atom": 35.24, "magnetic_order": "none", "formation_energy_with_spin_orbit_eV_per_atom": -1.485, "band_gap_with_spin_orbit_eV": 4.09, "least_direct_gap_with_spin_orbit_eV": 4.09, "dimensions_of_bonding": 3, "is_polar": false, "nearest_neighbours_Å": {"Na–I": 3.15, "Li–I": 3.18, "K–I": 3.37}, "neighbours": {"K": "6 I at 3.37 to 3.43 Å [KI₆ octahedron, angles 85 to 95°]", "Na1": "6 I (2 at 3.15 and 4 at 3.39 Å) [NaI₆ octahedron, angles 86 to 94°]", "Na2": "6 I at 3.15 to 3.33 Å [NaI₆ octahedron, angles 87 to 94°]", "Li": "6 I (4 at 3.18 and 2 at 3.21 Å) [LiI₆ octahedron, angles 87 to 93°]", "I1": "3 Na (1 at 3.15 and 2 at 3.19 Å) and 3 K (2 at 3.42 and 1 at 3.43 Å)", "I2": "3 Na (2 at 3.15 and 1 at 3.33 Å), 1 Li at 3.21 Å and 2 K at 3.38 Å", "I3": "2 Li at 3.18 Å, 3 Na (1 at 3.20 and 2 at 3.39 Å) and 1 K at 3.37 Å"}, "lowest_mixture_of_other_formulas": [{"formula": "NaI", "space_group": "Fm-3m", "share_of_atoms": 0.5, "formation_energy_eV_per_atom": -1.472, "structure_is_from": "the Materials Project"}, {"formula": "K2LiI3", "space_group": "Pnma", "share_of_atoms": 0.5, "formation_energy_eV_per_atom": -1.585, "structure_is_from": "Alexandria"}], "energy_above_that_mixture_meV_per_atom": 29}, "notes_on_the_results": {"notes": ["Through its 6 I, Na1 shares edges with 6 Na and 2 Li, and corners with 4 Li. Through its 6 I, Na2 shares edges with 6 Na and 2 Li, and a corner with 1 Li. Through its 6 I, Li shares edges with 6 Na and 2 Li, and corners with 6 Na. That count leaves out K.", "No moments survive from a start with parallel spins.", "The band gap is direct, at Γ."], "on_the_method": {"known_error": "On compounds with a large volume per atom in our tests, it missed measured formation enthalpies by 0.06 eV per atom and volumes by 1.7% on average. Its competing phases and elements may have used any of our builds. Put on one zero, their energies agreed within 0.13 meV per atom in nine of ten, but about one magnetic run in fifty ended in another state."}}, "run_times": {"relaxation_and_ground_state": ["The learned potential PET-MAD, first guess at the structure, which DFT may not use (12 atoms): 15 s on 4 vCPUs (Intel Xeon).", "Our DFT code, r²SCAN+rVV10 single point, 2 runs (12 atoms): 8 s (15 k-points) and 20 s (25 k-points, spin-polarised) on 4 vCPUs (Intel Xeon).", "Our DFT code, r²SCAN+rVV10 relaxation, 2 runs (12 atoms): 9 s (25 k-points, 6 steps) and 9 s (96 k-points, 2 steps) on 16 vCPUs (Intel Xeon).", "Our DFT code, r²SCAN+rVV10 single point with band energies (12 atoms, 25 k-points, bands at 62 k-points): 12 s on 16 vCPUs (Intel Xeon).", "Our DFT code, r²SCAN+rVV10 single point with band energies, 2 runs (12 atoms, 25 k-points): 9 s (bands at 10 k-points) and 20 s (bands at 15 k-points) on 4 vCPUs (Intel Xeon).", "Our DFT code, r²SCAN+rVV10+SOC single point with band energies, 2 runs (12 atoms, 15 k-points): 15 s (bands at 11 k-points) and 19 s (with a search for the band edges over many further k-points) on 16 vCPUs (Intel Xeon).", "Together these used 22 vCPU-minutes."]}}